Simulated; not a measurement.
{"series": "Ions by the loss of X from GeH3X, in the gas", "what_changes": "the ligand X", "about": "These values are gathered from the members' own records, and the series may have further members that aren't given here. A pair of members is compared in the methods that have both. The methods disagree on it if two put it in opposite orders, each by more than any stated margin, and it's otherwise too close to tell if one is within that margin. Signs are counted likewise. A percentage is null where the mean size is within the margin. Agreement between methods doesn't show that they're right.", "quantities": [{"quantity": "the threshold at 0 K of dissociative attachment, with the electron on what is lost, in eV", "methods_and_checks": ["A threshold is the least energy that an electron has to bring for the parts at rest, with no barrier or resonance calculated, and a negative one means that the step gives out energy. Single points in PySCF, in a triple-zeta basis with diffuse functions (quadruple zeta for CCSD(T)), on ωB97X-D3(BJ) structures, with a shared spin–orbit shift and, unless the value is vertical, zero-point energy. A member may never have been made. Each ion has the lowest form that any start reached. Other isomers weren't searched for, and may lie lower. Thresholds of attachment aren't checked against measurements."], "members": [{"member": "e⁻ + GeH4 → GeH3 + H⁻ (X = H)", "ωB97M-V": 2.79, "PBE0-D3(BJ)": 2.88, "r²SCAN-D4": 2.8, "B2GP-PLYP-D3(BJ)": 3.01, "CCSD(T)": 2.88}, {"member": "e⁻ + GeH3Me → GeH3 + CH3⁻ (X = Me)", "ωB97M-V": 3.25, "PBE0-D3(BJ)": 3.32, "r²SCAN-D4": 3.19, "B2GP-PLYP-D3(BJ)": 3.33, "CCSD(T)": 3.27}, {"member": "e⁻ + GeH3Et → GeH3 + C2H5⁻ (X = Et)", "ωB97M-V": 3.38, "PBE0-D3(BJ)": 3.44, "r²SCAN-D4": 3.32, "B2GP-PLYP-D3(BJ)": 3.49, "CCSD(T)": 3.41}, {"member": "e⁻ + GeH3(iPr) → GeH3 + iPr⁻ (X = iPr, isopropyl)", "ωB97M-V": 3.29, "PBE0-D3(BJ)": 3.3, "r²SCAN-D4": 3.14, "B2GP-PLYP-D3(BJ)": 3.37, "CCSD(T)": 3.31}, {"member": "e⁻ + GeH3(iBu) → GeH3 + iBu⁻ (X = iBu, isobutyl)", "ωB97M-V": 3.12, "PBE0-D3(BJ)": 3.17, "r²SCAN-D4": 3.01, "B2GP-PLYP-D3(BJ)": 3.21, "CCSD(T)": 3.14}, {"member": "e⁻ + GeH3(tBu) → GeH3 + tBu⁻ (X = tBu, tert-butyl)", "ωB97M-V": 3.07, "PBE0-D3(BJ)": 3.03, "r²SCAN-D4": 2.86, "B2GP-PLYP-D3(BJ)": 3.13, "CCSD(T)": 3.05}, {"member": "e⁻ + GeH3(CF3) → GeH3 + CF3⁻ (X = CF3, trifluoromethyl)", "ωB97M-V": 1.47, "PBE0-D3(BJ)": 1.61, "r²SCAN-D4": 1.52, "B2GP-PLYP-D3(BJ)": 1.58, "CCSD(T)": 1.54}, {"member": "e⁻ + GeH3(vinyl) → GeH3 + C2H3⁻ (X = vinyl, vinyl)", "ωB97M-V": 2.92, "PBE0-D3(BJ)": 3.02, "r²SCAN-D4": 2.91, "B2GP-PLYP-D3(BJ)": 3.07, "CCSD(T)": 2.99}, {"member": "e⁻ + GeH3Ph → GeH3 + Ph⁻ (X = Ph)", "ωB97M-V": 2.59, "PBE0-D3(BJ)": 2.7, "r²SCAN-D4": 2.58, "B2GP-PLYP-D3(BJ)": 2.75, "CCSD(T)": 2.66}, {"member": "e⁻ + GeH3(SiH3) → GeH3 + SiH3⁻ (X = SiH3, silyl)", "ωB97M-V": 1.66, "PBE0-D3(BJ)": 1.73, "r²SCAN-D4": 1.66, "B2GP-PLYP-D3(BJ)": 1.87, "CCSD(T)": 1.73}, {"member": "e⁻ + GeH3(SiMe3) → GeH3 + SiMe3⁻ (X = SiMe3, trimethylsilyl)", "ωB97M-V": 2.35, "PBE0-D3(BJ)": 2.45, "r²SCAN-D4": 2.37, "B2GP-PLYP-D3(BJ)": 2.49, "CCSD(T)": 2.35}, {"member": "e⁻ + GeH3F → GeH3 + F⁻ (X = F)", "ωB97M-V": 1.99, "PBE0-D3(BJ)": 1.97, "r²SCAN-D4": 1.97, "B2GP-PLYP-D3(BJ)": 2.0, "CCSD(T)": 2.04}, {"member": "e⁻ + GeH3Cl → GeH3 + Cl⁻ (X = Cl)", "ωB97M-V": 0.51, "PBE0-D3(BJ)": 0.55, "r²SCAN-D4": 0.47, "B2GP-PLYP-D3(BJ)": 0.57, "CCSD(T)": 0.55}, {"member": "e⁻ + GeH3Br → GeH3 + Br⁻ (X = Br)", "ωB97M-V": 0.19, "PBE0-D3(BJ)": 0.24, "r²SCAN-D4": 0.15, "B2GP-PLYP-D3(BJ)": 0.27, "CCSD(T)": 0.21}, {"member": "e⁻ + GeH3I → GeH3 + I⁻ (X = I)", "ωB97M-V": -0.18, "PBE0-D3(BJ)": -0.11, "r²SCAN-D4": -0.22, "B2GP-PLYP-D3(BJ)": -0.06, "CCSD(T)": -0.16}, {"member": "e⁻ + GeH3(NCO) → GeH3 + NCO⁻ (X = NCO, isocyanato)", "ωB97M-V": 0.65, "PBE0-D3(BJ)": 0.7, "r²SCAN-D4": 0.64, "B2GP-PLYP-D3(BJ)": 0.71, "CCSD(T)": 0.62}, {"member": "e⁻ + GeH3(NH2) → GeH3 + NH2⁻ (X = NH2, amido)", "ωB97M-V": 2.85, "PBE0-D3(BJ)": 2.89, "r²SCAN-D4": 2.78, "B2GP-PLYP-D3(BJ)": 2.89, "CCSD(T)": 2.84}, {"member": "e⁻ + GeH3(NHMe) → GeH3 + NHMe⁻ (X = NHMe, methylamido)", "ωB97M-V": 2.84, "PBE0-D3(BJ)": 2.86, "r²SCAN-D4": 2.73, "B2GP-PLYP-D3(BJ)": 2.93, "CCSD(T)": 2.87}, {"member": "e⁻ + GeH3(NHtBu) → GeH3 + NHtBu⁻ (X = NHtBu, tert-butylamido)", "ωB97M-V": 2.55, "PBE0-D3(BJ)": 2.56, "r²SCAN-D4": 2.4, "B2GP-PLYP-D3(BJ)": 2.62, "CCSD(T)": 2.55}, {"member": "e⁻ + GeH3(NMe2) → GeH3 + NMe2⁻ (X = NMe2, dimethylamido)", "ωB97M-V": 2.51, "PBE0-D3(BJ)": 2.47, "r²SCAN-D4": 2.32, "B2GP-PLYP-D3(BJ)": 2.6, "CCSD(T)": 2.58}, {"member": "e⁻ + GeH3(NEtMe) → GeH3 + NEtMe⁻ (X = NEtMe, ethylmethylamido)", "ωB97M-V": 2.37, "PBE0-D3(BJ)": 2.34, "r²SCAN-D4": 2.18, "B2GP-PLYP-D3(BJ)": 2.46, "CCSD(T)": 2.43}, {"member": "e⁻ + GeH3(NEt2) → GeH3 + NEt2⁻ (X = NEt2, diethylamido)", "ωB97M-V": 2.26, "PBE0-D3(BJ)": 2.22, "r²SCAN-D4": 2.05, "B2GP-PLYP-D3(BJ)": 2.35, "CCSD(T)": 2.3}, {"member": "e⁻ + GeH3(NiPr2) → GeH3 + NiPr2⁻ (X = NiPr2, diisopropylamido)", "ωB97M-V": 2.18, "PBE0-D3(BJ)": 2.16, "r²SCAN-D4": 1.96, "B2GP-PLYP-D3(BJ)": 2.26}, {"member": "e⁻ + GeH3(hmds) → GeH3 + hmds⁻ (X = hmds, bis(trimethylsilyl)amido)", "ωB97M-V": 1.17, "PBE0-D3(BJ)": 1.22, "r²SCAN-D4": 1.04, "B2GP-PLYP-D3(BJ)": 1.31}, {"member": "e⁻ + GeH3(OH) → GeH3 + OH⁻ (X = OH, hydroxo)", "ωB97M-V": 2.49, "PBE0-D3(BJ)": 2.51, "r²SCAN-D4": 2.45, "B2GP-PLYP-D3(BJ)": 2.51, "CCSD(T)": 2.5}, {"member": "e⁻ + GeH3(OMe) → GeH3 + OCH3⁻ (X = OMe, methoxo)", "ωB97M-V": 2.17, "PBE0-D3(BJ)": 2.11, "r²SCAN-D4": 2.04, "B2GP-PLYP-D3(BJ)": 2.25, "CCSD(T)": 2.24}, {"member": "e⁻ + GeH3(OiPr) → GeH3 + OiPr⁻ (X = OiPr, isopropoxo)", "ωB97M-V": 1.97, "PBE0-D3(BJ)": 1.93, "r²SCAN-D4": 1.82, "B2GP-PLYP-D3(BJ)": 2.05, "CCSD(T)": 2.02}, {"member": "e⁻ + GeH3(OtBu) → GeH3 + OtBu⁻ (X = OtBu, tert-butoxo)", "ωB97M-V": 1.92, "PBE0-D3(BJ)": 1.88, "r²SCAN-D4": 1.77, "B2GP-PLYP-D3(BJ)": 2.0, "CCSD(T)": 1.95}, {"member": "e⁻ + GeH3(OSiMe3) → GeH3 + OSiMe3⁻ (X = OSiMe3, trimethylsiloxo)", "ωB97M-V": 1.49, "PBE0-D3(BJ)": 1.51, "r²SCAN-D4": 1.4, "B2GP-PLYP-D3(BJ)": 1.58, "CCSD(T)": 1.49}, {"member": "e⁻ + GeH3(SH) → GeH3 + SH⁻ (X = SH, sulfanyl)", "ωB97M-V": 1.01, "PBE0-D3(BJ)": 1.08, "r²SCAN-D4": 0.99, "B2GP-PLYP-D3(BJ)": 1.1, "CCSD(T)": 1.04}, {"member": "e⁻ + GeH3(SMe) → GeH3 + SMe⁻ (X = SMe, methanethiolato)", "ωB97M-V": 1.32, "PBE0-D3(BJ)": 1.4, "r²SCAN-D4": 1.31, "B2GP-PLYP-D3(BJ)": 1.42, "CCSD(T)": 1.35}], "agreement": {"margin": 0.05, "all methods": {"on_each_member's_sign": {"agree": 31, "disagree": 0}, "on_each_pair's_order": {"agree": 441, "disagree": 3, "too_close_to_tell": 21}}, "PBE0-D3(BJ) against ωB97M-V": {"on_each_member's_sign": {"agree": 31, "disagree": 0}, "on_each_pair's_order": {"agree": 449, "disagree": 0, "too_close_to_tell": 16}, "mean_difference": 0.0319, "mean_absolute_difference_as_percent_of_the_mean_size": 2.6, "mean_absolute_difference_in_changes_between_members_as_percent_of_their_mean_size": 5.8}, "r²SCAN-D4 against ωB97M-V": {"on_each_member's_sign": {"agree": 31, "disagree": 0}, "on_each_pair's_order": {"agree": 445, "disagree": 0, "too_close_to_tell": 20}, "mean_difference": -0.0819, "mean_absolute_difference_as_percent_of_the_mean_size": 4.2, "mean_absolute_difference_in_changes_between_members_as_percent_of_their_mean_size": 8.3}, "B2GP-PLYP-D3(BJ) against ωB97M-V": {"on_each_member's_sign": {"agree": 31, "disagree": 0}, "on_each_pair's_order": {"agree": 449, "disagree": 1, "too_close_to_tell": 15}, "mean_difference": 0.0958, "mean_absolute_difference_as_percent_of_the_mean_size": 4.6, "mean_absolute_difference_in_changes_between_members_as_percent_of_their_mean_size": 4.5}, "CCSD(T) against ωB97M-V": {"on_each_member's_sign": {"agree": 29, "disagree": 0}, "on_each_pair's_order": {"agree": 392, "disagree": 0, "too_close_to_tell": 14}, "mean_difference": 0.0328, "mean_absolute_difference_as_percent_of_the_mean_size": 1.7, "mean_absolute_difference_in_changes_between_members_as_percent_of_their_mean_size": 3.2}}}, {"quantity": "the threshold at 0 K of dissociative ionisation, in eV", "methods_and_checks": ["A threshold is the least energy that an electron has to bring for the parts at rest, with no barrier or resonance calculated, and a negative one means that the step gives out energy. Single points in PySCF, in a triple-zeta basis with diffuse functions (quadruple zeta for CCSD(T)), on ωB97X-D3(BJ) structures, with a shared spin–orbit shift and, unless the value is vertical, zero-point energy. A member may never have been made. Each ion has the lowest form that any start reached. Other isomers weren't searched for, and may lie lower. The check that follows covers only the members that are marked as within it. On 16 measured thresholds of dissociative ionisation (of halomethanes, three hydrides and three carbonyls), ωB97M-V is off by a mean of 0.25 eV (2.1%), which passes the limit of 3% that was set beforehand, as do its trends."], "members": [{"member": "e⁻ + GeH4 → GeH3⁺ + H + 2 e⁻ (X = H)", "ωB97M-V": 11.45, "PBE0-D3(BJ)": 11.47, "r²SCAN-D4": 11.63, "B2GP-PLYP-D3(BJ)": 11.42, "CCSD(T)": 11.58}, {"member": "e⁻ + GeH3Me → GeH3⁺ + CH3 + 2 e⁻ (X = Me)", "ωB97M-V": 11.2, "PBE0-D3(BJ)": 11.25, "r²SCAN-D4": 11.22, "B2GP-PLYP-D3(BJ)": 11.18, "CCSD(T)": 11.3}, {"member": "e⁻ + GeH3Et → GeH3⁺ + C2H5 + 2 e⁻ (X = Et)", "ωB97M-V": 11.03, "PBE0-D3(BJ)": 11.07, "r²SCAN-D4": 11.03, "B2GP-PLYP-D3(BJ)": 11.05, "CCSD(T)": 11.16}, {"member": "e⁻ + GeH3(iPr) → GeH3⁺ + iPr + 2 e⁻ (X = iPr, isopropyl)", "ωB97M-V": 10.89, "PBE0-D3(BJ)": 10.9, "r²SCAN-D4": 10.88, "B2GP-PLYP-D3(BJ)": 10.92, "CCSD(T)": 11.05}, {"member": "e⁻ + GeH3(iBu) → GeH3⁺ + iBu + 2 e⁻ (X = iBu, isobutyl)", "ωB97M-V": 11.09, "PBE0-D3(BJ)": 11.11, "r²SCAN-D4": 11.08, "B2GP-PLYP-D3(BJ)": 11.1, "CCSD(T)": 11.22}, {"member": "e⁻ + GeH3(tBu) → GeH3⁺ + tBu + 2 e⁻ (X = tBu, tert-butyl)", "ωB97M-V": 10.83, "PBE0-D3(BJ)": 10.8, "r²SCAN-D4": 10.78, "B2GP-PLYP-D3(BJ)": 10.88, "CCSD(T)": 11.01}, {"member": "e⁻ + GeH3(CF3) → GeH3⁺ + CF3 + 2 e⁻ (X = CF3, trifluoromethyl)", "ωB97M-V": 11.2, "PBE0-D3(BJ)": 11.12, "r²SCAN-D4": 11.17, "B2GP-PLYP-D3(BJ)": 11.14, "CCSD(T)": 11.28}, {"member": "e⁻ + GeH3(vinyl) → GeH3⁺ + C2H3 + 2 e⁻ (X = vinyl, vinyl)", "ωB97M-V": 11.52, "PBE0-D3(BJ)": 11.55, "r²SCAN-D4": 11.52, "B2GP-PLYP-D3(BJ)": 11.57, "CCSD(T)": 11.63}, {"member": "e⁻ + GeH3Ph → GeH3⁺ + Ph + 2 e⁻ (X = Ph)", "ωB97M-V": 11.61, "PBE0-D3(BJ)": 11.63, "r²SCAN-D4": 11.59, "B2GP-PLYP-D3(BJ)": 11.71, "CCSD(T)": 11.75}, {"member": "e⁻ + GeH3(SiH3) → GeH3⁺ + SiH3 + 2 e⁻ (X = SiH3, silyl)", "ωB97M-V": 11.0, "PBE0-D3(BJ)": 11.06, "r²SCAN-D4": 11.08, "B2GP-PLYP-D3(BJ)": 11.01, "CCSD(T)": 11.08}, {"member": "e⁻ + GeH3(SiMe3) → GeH3⁺ + SiMe3 + 2 e⁻ (X = SiMe3, trimethylsilyl)", "ωB97M-V": 11.17, "PBE0-D3(BJ)": 11.18, "r²SCAN-D4": 11.21, "B2GP-PLYP-D3(BJ)": 11.16, "CCSD(T)": 11.24}, {"member": "e⁻ + Ge2H6 → GeH3⁺ + GeH3 + 2 e⁻ (X = GeH3, germyl)", "ωB97M-V": 10.8, "PBE0-D3(BJ)": 10.94, "r²SCAN-D4": 10.99, "B2GP-PLYP-D3(BJ)": 10.91, "CCSD(T)": 10.95}, {"member": "e⁻ + GeH3F → GeH3⁺ + F + 2 e⁻ (X = F)", "ωB97M-V": 13.22, "PBE0-D3(BJ)": 13.2, "r²SCAN-D4": 13.41, "B2GP-PLYP-D3(BJ)": 13.26, "CCSD(T)": 13.35}, {"member": "e⁻ + GeH3Cl → GeH3⁺ + Cl + 2 e⁻ (X = Cl)", "ωB97M-V": 11.99, "PBE0-D3(BJ)": 12.08, "r²SCAN-D4": 12.2, "B2GP-PLYP-D3(BJ)": 11.98, "CCSD(T)": 12.05}, {"member": "e⁻ + GeH3Br → GeH3⁺ + Br + 2 e⁻ (X = Br)", "ωB97M-V": 11.32, "PBE0-D3(BJ)": 11.51, "r²SCAN-D4": 11.63, "B2GP-PLYP-D3(BJ)": 11.4, "CCSD(T)": 11.44}, {"member": "e⁻ + GeH3I → GeH3⁺ + I + 2 e⁻ (X = I)", "ωB97M-V": 10.64, "PBE0-D3(BJ)": 10.87, "r²SCAN-D4": 10.94, "B2GP-PLYP-D3(BJ)": 10.75, "CCSD(T)": 10.76}, {"member": "e⁻ + GeH3(NCO) → GeH3⁺ + NCO + 2 e⁻ (X = NCO, isocyanato)", "ωB97M-V": 12.03, "PBE0-D3(BJ)": 12.12, "r²SCAN-D4": 12.14, "B2GP-PLYP-D3(BJ)": 12.21, "CCSD(T)": 12.18}, {"member": "e⁻ + GeH3(NH2) → GeH3⁺ + NH2 + 2 e⁻ (X = NH2, amido)", "ωB97M-V": 11.42, "PBE0-D3(BJ)": 11.44, "r²SCAN-D4": 11.46, "B2GP-PLYP-D3(BJ)": 11.44, "CCSD(T)": 11.54}, {"member": "e⁻ + GeH3(NHMe) → GeH3⁺ + NHMe + 2 e⁻ (X = NHMe, methylamido)", "ωB97M-V": 11.13, "PBE0-D3(BJ)": 11.14, "r²SCAN-D4": 11.14, "B2GP-PLYP-D3(BJ)": 11.19, "CCSD(T)": 11.28}, {"member": "e⁻ + GeH3(NHtBu) → GeH3⁺ + NHtBu + 2 e⁻ (X = NHtBu, tert-butylamido)", "ωB97M-V": 11.18, "PBE0-D3(BJ)": 11.18, "r²SCAN-D4": 11.18, "B2GP-PLYP-D3(BJ)": 11.25, "CCSD(T)": 11.33}, {"member": "e⁻ + GeH3(NMe2) → GeH3⁺ + NMe2 + 2 e⁻ (X = NMe2, dimethylamido)", "ωB97M-V": 10.87, "PBE0-D3(BJ)": 10.88, "r²SCAN-D4": 10.88, "B2GP-PLYP-D3(BJ)": 10.96, "CCSD(T)": 11.06}, {"member": "e⁻ + GeH3(NEtMe) → GeH3⁺ + NEtMe + 2 e⁻ (X = NEtMe, ethylmethylamido)", "ωB97M-V": 10.84, "PBE0-D3(BJ)": 10.84, "r²SCAN-D4": 10.84, "B2GP-PLYP-D3(BJ)": 10.93, "CCSD(T)": 11.03}, {"member": "e⁻ + GeH3(NEt2) → GeH3⁺ + NEt2 + 2 e⁻ (X = NEt2, diethylamido)", "ωB97M-V": 10.82, "PBE0-D3(BJ)": 10.81, "r²SCAN-D4": 10.81, "B2GP-PLYP-D3(BJ)": 10.92, "CCSD(T)": 11.01}, {"member": "e⁻ + GeH3(NiPr2) → GeH3⁺ + NiPr2 + 2 e⁻ (X = NiPr2, diisopropylamido)", "ωB97M-V": 10.81, "PBE0-D3(BJ)": 10.8, "r²SCAN-D4": 10.77, "B2GP-PLYP-D3(BJ)": 10.9}, {"member": "e⁻ + GeH3(hmds) → GeH3⁺ + hmds + 2 e⁻ (X = hmds, bis(trimethylsilyl)amido)", "ωB97M-V": 11.67, "PBE0-D3(BJ)": 11.67, "r²SCAN-D4": 11.64, "B2GP-PLYP-D3(BJ)": 11.83}, {"member": "e⁻ + GeH3(OH) → GeH3⁺ + OH + 2 e⁻ (X = OH, hydroxo)", "ωB97M-V": 12.09, "PBE0-D3(BJ)": 12.1, "r²SCAN-D4": 12.22, "B2GP-PLYP-D3(BJ)": 12.14, "CCSD(T)": 12.25}, {"member": "e⁻ + GeH3(OMe) → GeH3⁺ + OCH3 + 2 e⁻ (X = OMe, methoxo)", "ωB97M-V": 11.53, "PBE0-D3(BJ)": 11.5, "r²SCAN-D4": 11.58, "B2GP-PLYP-D3(BJ)": 11.65, "CCSD(T)": 11.75}, {"member": "e⁻ + GeH3(OiPr) → GeH3⁺ + OiPr + 2 e⁻ (X = OiPr, isopropoxo)", "ωB97M-V": 11.6, "PBE0-D3(BJ)": 11.57, "r²SCAN-D4": 11.65, "B2GP-PLYP-D3(BJ)": 11.73, "CCSD(T)": 11.82}, {"member": "e⁻ + GeH3(OtBu) → GeH3⁺ + OtBu + 2 e⁻ (X = OtBu, tert-butoxo)", "ωB97M-V": 11.59, "PBE0-D3(BJ)": 11.55, "r²SCAN-D4": 11.63, "B2GP-PLYP-D3(BJ)": 11.72, "CCSD(T)": 11.81}, {"member": "e⁻ + GeH3(OSiMe3) → GeH3⁺ + OSiMe3 + 2 e⁻ (X = OSiMe3, trimethylsiloxo)", "ωB97M-V": 12.28, "PBE0-D3(BJ)": 12.26, "r²SCAN-D4": 12.33, "B2GP-PLYP-D3(BJ)": 12.45, "CCSD(T)": 12.51}, {"member": "e⁻ + GeH3(SH) → GeH3⁺ + SH + 2 e⁻ (X = SH, sulfanyl)", "ωB97M-V": 11.18, "PBE0-D3(BJ)": 11.28, "r²SCAN-D4": 11.35, "B2GP-PLYP-D3(BJ)": 11.18, "CCSD(T)": 11.26}, {"member": "e⁻ + GeH3(SMe) → GeH3⁺ + SMe + 2 e⁻ (X = SMe, methanethiolato)", "ωB97M-V": 11.01, "PBE0-D3(BJ)": 11.1, "r²SCAN-D4": 11.16, "B2GP-PLYP-D3(BJ)": 11.04, "CCSD(T)": 11.13}], "agreement": {"margin": 0.05, "all methods": {"on_each_member's_sign": {"agree": 32, "disagree": 0}, "on_each_pair's_order": {"agree": 406, "disagree": 21, "too_close_to_tell": 69}}, "PBE0-D3(BJ) against ωB97M-V": {"on_each_member's_sign": {"agree": 32, "disagree": 0}, "on_each_pair's_order": {"agree": 430, "disagree": 5, "too_close_to_tell": 61}, "mean_difference": 0.0303, "mean_absolute_difference_as_percent_of_the_mean_size": 0.4, "mean_absolute_difference_in_changes_between_members_as_percent_of_their_mean_size": 12.1}, "r²SCAN-D4 against ωB97M-V": {"on_each_member's_sign": {"agree": 32, "disagree": 0}, "on_each_pair's_order": {"agree": 420, "disagree": 12, "too_close_to_tell": 64}, "mean_difference": 0.0666, "mean_absolute_difference_as_percent_of_the_mean_size": 0.7, "mean_absolute_difference_in_changes_between_members_as_percent_of_their_mean_size": 18.7}, "B2GP-PLYP-D3(BJ) against ωB97M-V": {"on_each_member's_sign": {"agree": 32, "disagree": 0}, "on_each_pair's_order": {"agree": 445, "disagree": 1, "too_close_to_tell": 50}, "mean_difference": 0.0616, "mean_absolute_difference_as_percent_of_the_mean_size": 0.6, "mean_absolute_difference_in_changes_between_members_as_percent_of_their_mean_size": 12.3}, "CCSD(T) against ωB97M-V": {"on_each_member's_sign": {"agree": 30, "disagree": 0}, "on_each_pair's_order": {"agree": 390, "disagree": 0, "too_close_to_tell": 45}, "mean_difference": 0.143, "mean_absolute_difference_as_percent_of_the_mean_size": 1.3, "mean_absolute_difference_in_changes_between_members_as_percent_of_their_mean_size": 9.4}}}, {"quantity": "the threshold at 0 K of dissociative attachment, with the electron on what remains, in eV", "methods_and_checks": ["A threshold is the least energy that an electron has to bring for the parts at rest, with no barrier or resonance calculated, and a negative one means that the step gives out energy. Single points in PySCF, in a triple-zeta basis with diffuse functions (quadruple zeta for CCSD(T)), on ωB97X-D3(BJ) structures, with a shared spin–orbit shift and, unless the value is vertical, zero-point energy. A member may never have been made. Each ion has the lowest form that any start reached. Other isomers weren't searched for, and may lie lower. Thresholds of attachment aren't checked against measurements."], "members": [{"member": "e⁻ + GeH4 → GeH3⁻ + H (X = H)", "ωB97M-V": 1.92, "PBE0-D3(BJ)": 1.88, "r²SCAN-D4": 1.9, "B2GP-PLYP-D3(BJ)": 2.0, "CCSD(T)": 2.0}, {"member": "e⁻ + GeH3Me → GeH3⁻ + CH3 (X = Me)", "ωB97M-V": 1.68, "PBE0-D3(BJ)": 1.67, "r²SCAN-D4": 1.48, "B2GP-PLYP-D3(BJ)": 1.76, "CCSD(T)": 1.71}, {"member": "e⁻ + GeH3Et → GeH3⁻ + C2H5 (X = Et)", "ωB97M-V": 1.51, "PBE0-D3(BJ)": 1.48, "r²SCAN-D4": 1.3, "B2GP-PLYP-D3(BJ)": 1.62, "CCSD(T)": 1.58}, {"member": "e⁻ + GeH3(iPr) → GeH3⁻ + iPr (X = iPr, isopropyl)", "ωB97M-V": 1.36, "PBE0-D3(BJ)": 1.32, "r²SCAN-D4": 1.14, "B2GP-PLYP-D3(BJ)": 1.5, "CCSD(T)": 1.47}, {"member": "e⁻ + GeH3(iBu) → GeH3⁻ + iBu (X = iBu, isobutyl)", "ωB97M-V": 1.56, "PBE0-D3(BJ)": 1.52, "r²SCAN-D4": 1.35, "B2GP-PLYP-D3(BJ)": 1.68, "CCSD(T)": 1.63}, {"member": "e⁻ + GeH3(tBu) → GeH3⁻ + tBu (X = tBu, tert-butyl)", "ωB97M-V": 1.3, "PBE0-D3(BJ)": 1.21, "r²SCAN-D4": 1.05, "B2GP-PLYP-D3(BJ)": 1.46, "CCSD(T)": 1.43}, {"member": "e⁻ + GeH3(CF3) → GeH3⁻ + CF3 (X = CF3, trifluoromethyl)", "ωB97M-V": 1.67, "PBE0-D3(BJ)": 1.53, "r²SCAN-D4": 1.44, "B2GP-PLYP-D3(BJ)": 1.71, "CCSD(T)": 1.69}, {"member": "e⁻ + GeH3(vinyl) → GeH3⁻ + C2H3 (X = vinyl, vinyl)", "ωB97M-V": 1.99, "PBE0-D3(BJ)": 1.97, "r²SCAN-D4": 1.79, "B2GP-PLYP-D3(BJ)": 2.14, "CCSD(T)": 2.05}, {"member": "e⁻ + GeH3Ph → GeH3⁻ + Ph (X = Ph)", "ωB97M-V": 2.08, "PBE0-D3(BJ)": 2.04, "r²SCAN-D4": 1.86, "B2GP-PLYP-D3(BJ)": 2.28, "CCSD(T)": 2.17}, {"member": "e⁻ + GeH3(SiH3) → GeH3⁻ + SiH3 (X = SiH3, silyl)", "ωB97M-V": 1.47, "PBE0-D3(BJ)": 1.47, "r²SCAN-D4": 1.35, "B2GP-PLYP-D3(BJ)": 1.59, "CCSD(T)": 1.49}, {"member": "e⁻ + GeH3(SiMe3) → GeH3⁻ + SiMe3 (X = SiMe3, trimethylsilyl)", "ωB97M-V": 1.64, "PBE0-D3(BJ)": 1.59, "r²SCAN-D4": 1.48, "B2GP-PLYP-D3(BJ)": 1.74, "CCSD(T)": 1.65}, {"member": "e⁻ + Ge2H6 → GeH3⁻ + GeH3 (X = GeH3, germyl)", "ωB97M-V": 1.27, "PBE0-D3(BJ)": 1.36, "r²SCAN-D4": 1.25, "B2GP-PLYP-D3(BJ)": 1.49, "CCSD(T)": 1.37}, {"member": "e⁻ + GeH3F → GeH3⁻ + F (X = F)", "ωB97M-V": 3.69, "PBE0-D3(BJ)": 3.62, "r²SCAN-D4": 3.68, "B2GP-PLYP-D3(BJ)": 3.83, "CCSD(T)": 3.77}, {"member": "e⁻ + GeH3Cl → GeH3⁻ + Cl (X = Cl)", "ωB97M-V": 2.47, "PBE0-D3(BJ)": 2.49, "r²SCAN-D4": 2.47, "B2GP-PLYP-D3(BJ)": 2.55, "CCSD(T)": 2.47}, {"member": "e⁻ + GeH3Br → GeH3⁻ + Br (X = Br)", "ωB97M-V": 1.79, "PBE0-D3(BJ)": 1.92, "r²SCAN-D4": 1.9, "B2GP-PLYP-D3(BJ)": 1.97, "CCSD(T)": 1.86}, {"member": "e⁻ + GeH3I → GeH3⁻ + I (X = I)", "ωB97M-V": 1.11, "PBE0-D3(BJ)": 1.28, "r²SCAN-D4": 1.21, "B2GP-PLYP-D3(BJ)": 1.33, "CCSD(T)": 1.17}, {"member": "e⁻ + GeH3(NCO) → GeH3⁻ + NCO (X = NCO, isocyanato)", "ωB97M-V": 2.5, "PBE0-D3(BJ)": 2.54, "r²SCAN-D4": 2.41, "B2GP-PLYP-D3(BJ)": 2.79, "CCSD(T)": 2.6}, {"member": "e⁻ + GeH3(NH2) → GeH3⁻ + NH2 (X = NH2, amido)", "ωB97M-V": 1.89, "PBE0-D3(BJ)": 1.86, "r²SCAN-D4": 1.73, "B2GP-PLYP-D3(BJ)": 2.01, "CCSD(T)": 1.95}, {"member": "e⁻ + GeH3(NHMe) → GeH3⁻ + NHMe (X = NHMe, methylamido)", "ωB97M-V": 1.6, "PBE0-D3(BJ)": 1.55, "r²SCAN-D4": 1.41, "B2GP-PLYP-D3(BJ)": 1.76, "CCSD(T)": 1.7}, {"member": "e⁻ + GeH3(NHtBu) → GeH3⁻ + NHtBu (X = NHtBu, tert-butylamido)", "ωB97M-V": 1.65, "PBE0-D3(BJ)": 1.6, "r²SCAN-D4": 1.45, "B2GP-PLYP-D3(BJ)": 1.83, "CCSD(T)": 1.75}, {"member": "e⁻ + GeH3(NMe2) → GeH3⁻ + NMe2 (X = NMe2, dimethylamido)", "ωB97M-V": 1.35, "PBE0-D3(BJ)": 1.3, "r²SCAN-D4": 1.15, "B2GP-PLYP-D3(BJ)": 1.54, "CCSD(T)": 1.48}, {"member": "e⁻ + GeH3(NEtMe) → GeH3⁻ + NEtMe (X = NEtMe, ethylmethylamido)", "ωB97M-V": 1.31, "PBE0-D3(BJ)": 1.26, "r²SCAN-D4": 1.11, "B2GP-PLYP-D3(BJ)": 1.51, "CCSD(T)": 1.45}, {"member": "e⁻ + GeH3(NEt2) → GeH3⁻ + NEt2 (X = NEt2, diethylamido)", "ωB97M-V": 1.29, "PBE0-D3(BJ)": 1.23, "r²SCAN-D4": 1.08, "B2GP-PLYP-D3(BJ)": 1.49, "CCSD(T)": 1.43}, {"member": "e⁻ + GeH3(NiPr2) → GeH3⁻ + NiPr2 (X = NiPr2, diisopropylamido)", "ωB97M-V": 1.28, "PBE0-D3(BJ)": 1.21, "r²SCAN-D4": 1.04, "B2GP-PLYP-D3(BJ)": 1.48}, {"member": "e⁻ + GeH3(hmds) → GeH3⁻ + hmds (X = hmds, bis(trimethylsilyl)amido)", "ωB97M-V": 2.14, "PBE0-D3(BJ)": 2.08, "r²SCAN-D4": 1.9, "B2GP-PLYP-D3(BJ)": 2.41}, {"member": "e⁻ + GeH3(OH) → GeH3⁻ + OH (X = OH, hydroxo)", "ωB97M-V": 2.56, "PBE0-D3(BJ)": 2.51, "r²SCAN-D4": 2.48, "B2GP-PLYP-D3(BJ)": 2.72, "CCSD(T)": 2.66}, {"member": "e⁻ + GeH3(OMe) → GeH3⁻ + OCH3 (X = OMe, methoxo)", "ωB97M-V": 2.0, "PBE0-D3(BJ)": 1.91, "r²SCAN-D4": 1.85, "B2GP-PLYP-D3(BJ)": 2.23, "CCSD(T)": 2.17}, {"member": "e⁻ + GeH3(OiPr) → GeH3⁻ + OiPr (X = OiPr, isopropoxo)", "ωB97M-V": 2.07, "PBE0-D3(BJ)": 1.98, "r²SCAN-D4": 1.92, "B2GP-PLYP-D3(BJ)": 2.3, "CCSD(T)": 2.24}, {"member": "e⁻ + GeH3(OtBu) → GeH3⁻ + OtBu (X = OtBu, tert-butoxo)", "ωB97M-V": 2.06, "PBE0-D3(BJ)": 1.97, "r²SCAN-D4": 1.9, "B2GP-PLYP-D3(BJ)": 2.3, "CCSD(T)": 2.22}, {"member": "e⁻ + GeH3(OSiMe3) → GeH3⁻ + OSiMe3 (X = OSiMe3, trimethylsiloxo)", "ωB97M-V": 2.75, "PBE0-D3(BJ)": 2.67, "r²SCAN-D4": 2.59, "B2GP-PLYP-D3(BJ)": 3.02, "CCSD(T)": 2.93}, {"member": "e⁻ + GeH3(SH) → GeH3⁻ + SH (X = SH, sulfanyl)", "ωB97M-V": 1.65, "PBE0-D3(BJ)": 1.7, "r²SCAN-D4": 1.61, "B2GP-PLYP-D3(BJ)": 1.75, "CCSD(T)": 1.68}, {"member": "e⁻ + GeH3(SMe) → GeH3⁻ + SMe (X = SMe, methanethiolato)", "ωB97M-V": 1.48, "PBE0-D3(BJ)": 1.52, "r²SCAN-D4": 1.43, "B2GP-PLYP-D3(BJ)": 1.62, "CCSD(T)": 1.54}], "agreement": {"margin": 0.05, "all methods": {"on_each_member's_sign": {"agree": 32, "disagree": 0}, "on_each_pair's_order": {"agree": 403, "disagree": 21, "too_close_to_tell": 72}}, "PBE0-D3(BJ) against ωB97M-V": {"on_each_member's_sign": {"agree": 32, "disagree": 0}, "on_each_pair's_order": {"agree": 431, "disagree": 4, "too_close_to_tell": 61}, "mean_difference": -0.0266, "mean_absolute_difference_as_percent_of_the_mean_size": 3.3, "mean_absolute_difference_in_changes_between_members_as_percent_of_their_mean_size": 12.1}, "r²SCAN-D4 against ωB97M-V": {"on_each_member's_sign": {"agree": 32, "disagree": 0}, "on_each_pair's_order": {"agree": 419, "disagree": 12, "too_close_to_tell": 65}, "mean_difference": -0.137, "mean_absolute_difference_as_percent_of_the_mean_size": 8.3, "mean_absolute_difference_in_changes_between_members_as_percent_of_their_mean_size": 18.6}, "B2GP-PLYP-D3(BJ) against ωB97M-V": {"on_each_member's_sign": {"agree": 32, "disagree": 0}, "on_each_pair's_order": {"agree": 444, "disagree": 1, "too_close_to_tell": 51}, "mean_difference": 0.166, "mean_absolute_difference_as_percent_of_the_mean_size": 9.2, "mean_absolute_difference_in_changes_between_members_as_percent_of_their_mean_size": 12.6}, "CCSD(T) against ωB97M-V": {"on_each_member's_sign": {"agree": 30, "disagree": 0}, "on_each_pair's_order": {"agree": 388, "disagree": 0, "too_close_to_tell": 47}, "mean_difference": 0.088, "mean_absolute_difference_as_percent_of_the_mean_size": 4.8, "mean_absolute_difference_in_changes_between_members_as_percent_of_their_mean_size": 9.9}}}]}